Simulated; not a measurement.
{"formula": "TlFeCl3", "space_group": "C2/m", "property": "band gap", "method": {"name": "HSE06, without phonons or spin–orbit coupling, but for the values that name the coupling", "program": "dft", "known_error": "In our tests on 44 magnetic insulators of 3d metals, HSE06 missed the measured gap, mostly an edge of absorption, by 0.7 eV on average, and was usually too wide."}, "notes": ["Whether the gap is direct is judged in the zone of the magnetic cell, which is twice as large as the crystal's primitive cell and folds its bands.", "Excitations within a partly filled d shell can absorb light far below this gap.", "That is with the moments along c, and is only an estimate, since a magnet's band edges may be other states in the two methods.", "The remaining notes are on the crystal's structure and ground state.", "r²SCAN+U+rVV10 can choose the wrong magnetic order, or give one to a crystal that really has none."], "caution": "The crystal's structure or ground state is in some doubt; see the notes after the results.", "values": {"band_gap_eV": 3.7, "gap_type": "direct", "least_direct_gap_eV": 3.7, "band_gap_with_spin_orbit_eV": 3.67, "sizes_of_the_largest_moments_within_atomic_spheres_μB": {"Fe": 3.48}}, "structure": {"cell": {"a": 12.257, "b": 9.582, "c": 4.681, "beta": 91.28}, "sites": [["Tl", "4i", 0.2108, 0, 0.2399], ["Fe", "4g", 0, 0.3216, 0], ["Cl", "4i", 0.3956, 0, 0.7609], ["Cl", "8j", 0.1274, 0.2083, 0.7443]], "relaxed_in": "r²SCAN+U+rVV10 (U = 2.5 eV on Fe)", "starting_structure": "a calculated one from the Open Quantum Materials Database"}, "ground_state": {"method": "r²SCAN+U+rVV10", "program": "dft", "energy_above_hull_meV_per_atom": 77, "band_gap_eV": 3.01, "band_gap_with_spin_orbit_eV": 2.99, "magnetic_order": "antiferromagnetic"}, "notes_on_the_results": {"notes": ["The gap with spin–orbit coupling is HSE06's, less the 0.03 eV that the coupling takes from the gap in r²SCAN+U+rVV10 on this structure.", "The remaining notes are on the crystal's structure and ground state.", "The crystal's relaxation moved far from the starting structure.", "The crystal's relaxation began in space group P-1 with 10 atoms in the primitive cell, and ended within 0.03 Å of the higher symmetry of space group C2/m.", "The crystal lies 77 meV per atom above another structure of this formula, one built by analogy with a form of TlMnCl₃, in space group Pnma."]}, "run_times": {"this_property": ["HSE06 single point with band energies (20 atoms, 8 k-points, bands at 7 k-points, spin-polarised): 57 s on 16 vCPUs (AMD EPYC)."]}}